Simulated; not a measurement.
{"step": "SiFI2* → SiI2* + F*", "face": "tetragonal MoSi₂(110)", "about": "Part of a network of reactions for the thermal atomic layer deposition of MoSi2 on itself. The slab was cut from the crystal at rev-vdW-DF2's lattice (a = 3.215, c = 7.867 Å), and is 6.8 Å thick, with its lowest 50% of atoms held and Mo and Si outermost. In rev-vdW-DF2 its surface energy is 8% above that of the lowest face that was tried, (112), at chemical potentials midway between those of the film's equilibria with its two neighbouring solids. In rev-vdW-DF2's tests of this slab with Cl, CO and an adatom, a finer k-mesh than the energies' moved an energy of adsorption by up to 0.005 eV (0.2%), a wider cell (where the site was the same) by 0.007 eV (0.3%), and more held layers by 0.04 eV (2.1%), where the percentages are of those energies' mean size. The film is taken to be this form of the crystal, though it may grow in another, or be amorphous.", "method": "Plane-wave PAW DFT in our DFT code. rev-vdW-DF2 made the structures and vibrations, from starts that learned potentials proposed, and r²SCAN+rVV10, optB88-vdW and RPBE are single points on those structures. optB88-vdW is close kin to rev-vdW-DF2, so their agreement shows little, and RPBE has no dispersion, so it binds large fragments too weakly. A star marks what is adsorbed. Each fragment is alone in its cell on a clean face, where a film that grows is crowded and rough. Energies are electronic, with no zero-point energy unless they say so. The slab is Mo28Si56, with its lowest 42 atoms held, in a cell of 1.25 nm² by 25 Å, with a dipole correction. Its k-mesh is 2×2 shifted for structures and 3×3 for energies, which are extrapolated from a Gaussian smearing of 0.2 eV. Each energy had a search for lower electronic states. rev-vdW-DF2's also tested for a magnet, and the other methods have spin only where it found one. Wavenumbers are with the slab held still, so by the reduced mass the stretch of a bond to one of its atoms is too low, by up to about half where that atom is much the lighter. Reactants and products are each at their lowest found, and apart, from runs that aren't among those timed here. Atoms count as bonded within 1.22 times the sum of their covalent radii plus 0.1 Å, and hollows of different stacking aren't told apart.", "search": "The learned potential PET-MAD began 18 scans and 40 guesses with the bonds half made, and refined the lowest, which it also tried at 24 other places. Another learned potential climbed from 32 copies of the lowest tops. DFT tried 3 of the lowest paths, and a lower one may exist. Moves between sites and conformers are taken to be faster than the step. One calculator jumped between all these structures, which is the likely cause of any warning on its trajectory's energy.", "known_errors": ["Against 15 barriers of small molecules on Ru, Rh, Ir and NiAl, derived from measurements (three are those of functionals that match molecular beams, one of them RPBE), the mean absolute error was 0.41 eV (46% of the mean size) in rev-vdW-DF2, 0.50 (55%) in r²SCAN+rVV10, 0.35 (39%) in optB88-vdW and 0.16 (18%) in RPBE. On average rev-vdW-DF2 put the 7 from the gas 0.56 eV (77%) too low, the 5 splittings on the surface 0.29 eV (31%) too low and the 3 recombinations 0.28 eV (22%) too high. In rev-vdW-DF2, 29 differences between them of over 0.2 eV (0.87 on average) were 58% off, and 86% had the right sign. So rev-vdW-DF2 missed our pass mark (0.2 eV and 25%, with differences under 50% off and 85% right in sign). RPBE met it. Trends between faces are barely tested. No measured case had a halogen, a precursor or a large ligand, or was on Mo or a silicide.", "A random 162 steps were searched again on PET-MAD alone, about three times as hard and from another seed. In rev-vdW-DF2 its top was over 0.1 eV lower (about 14% of a typical barrier) in 24, and that much higher in 11. Only 10 of the lower ones were converged saddles that lead to the products, and those were at most 0.5 eV lower.", "As a test of the program alone, VASP made r²SCAN+rVV10 single points on the same structures for 1099 steps of smaller fragments without spin. Its barriers differed from our DFT code's by a mean 0.004 eV (0.6% of their mean size), and by at most 0.03."], "outcome": "The top is a saddle that was converged on DFT's forces, with a negative curvature along its mode. DFT relaxations from its two sides gave the structures before and after it. Those could stop at 0.05 eV/Å, so either may be a shelf and no true minimum.", "top_above_the_reactants_eV": {"rev-vdW-DF2": 1.46, "r²SCAN+rVV10": 1.52, "optB88-vdW": 1.4, "RPBE": 1.33, "range": "0.19 eV, 13% of their mean size (0.12 eV without RPBE)"}, "reaction_energy_eV": {"rev-vdW-DF2": 0.71, "r²SCAN+rVV10": 0.85, "optB88-vdW": 0.69, "RPBE": 0.78, "range": "0.16 eV, 21% of their mean size (0.16 eV without RPBE)", "signs": "agree"}, "rates": {"about": "By transition-state theory, at kT/h over the highest in free energy of the top and the two sides, with no tunnelling, diffusion or count of equivalent paths. Where two fragments meet, a constant is per site, and is to be multiplied by both coverages. The adsorbate's atoms vibrate harmonically on a rigid slab, with imaginary modes and those under 50 cm⁻¹ raised to that, which understates the entropy of what is loosely bound.", "°C": [200, 300, 400], "forward": {"rev-vdW-DF2_zero_point_change_to_the_top_eV": -0.03, "rev-vdW-DF2_prefactor_over_the_top_at_300_°C_per_s": "4.5e+12", "log10_rate_constant_per_s": {"rev-vdW-DF2": [-2.6, 0.1, 2.0], "r²SCAN+rVV10": [-3.3, -0.5, 1.5], "optB88-vdW": [-2.0, 0.6, 2.4], "RPBE": [-1.3, 1.2, 2.9], "range": [2.0, 1.7, 1.4], "range_without_RPBE": [1.3, 1.1, 0.9]}}, "backward": {"rev-vdW-DF2_zero_point_change_to_the_top_eV": -0.01, "rev-vdW-DF2_prefactor_over_the_top_at_300_°C_per_s": "2.3e+12", "log10_rate_constant_per_s": {"rev-vdW-DF2": [4.4, 5.8, 6.8], "r²SCAN+rVV10": [5.2, 6.5, 7.3], "optB88-vdW": [4.8, 6.2, 7.1], "RPBE": [6.5, 7.6, 8.3], "range": [2.1, 1.8, 1.5], "range_without_RPBE": [0.8, 0.7, 0.5]}}}, "in_rev-vdW-DF2": {"apart": {"SiFI2*": "Si to 1 Mo and 1 Si; I to 1 Mo (×2)", "F*": "F to 1 Mo", "SiI2*": "I to 1 Mo (×2); Si to 1 Mo and 1 Si"}, "along_the_path": {"before": {"eV_against_the_top_on_the_structures_mesh": -1.44, "parting_F1–Si2_Å": 1.62, "bonded": "Si to 1 Mo and 1 Si; I to 1 Mo (×2)"}, "top": {"eV_against_the_top_on_the_structures_mesh": 0.0, "parting_F1–Si2_Å": 2.45, "bonded": "F to 1 Mo; Si to 1 Mo and 1 Si; I to 1 Mo"}, "after": {"eV_against_the_top_on_the_structures_mesh": -0.36, "parting_F1–Si2_Å": 3.48, "bonded": "F to 1 Mo; Si to 1 Mo and 2 Si; I to 1 Mo"}}, "at_the_top": {"bonds_to_the_slab_Å": {"F1–Mo(s)": [2.1], "Si2–Mo(s)": [2.42], "Si2–Si(s)": [2.72], "I3–Mo(s)": [2.92]}, "own_bonds_Å": {"Si2–I3": 2.75, "Si2–I4": 2.47}, "bader_charge_e": -0.76, "bader_charges_e": {"F1": -0.73, "Si2": 0.69, "I3": -0.31, "I4": -0.41}, "work_function_eV": {"clean": 4.45, "with_it": 4.79}, "d_band_centre_of_the_bonded_atoms_when_clean_eV": -0.11, "largest_move_of_a_slab_atom_Å": 0.24, "wavenumbers_cm-1": "164i 24 33 46 70 98 101 136 146 226 355 418", "structure_Å": "F1 0.00 0.00 1.90; Si2 0.07 2.44 2.09; I3 -2.58 2.11 2.70; I4 1.16 2.02 4.28; Mo(s) -0.13 -0.86 0.00; Si(s) -1.07 1.56 -0.22; Mo(s) 0.66 3.44 -0.04; Mo(s) -3.53 2.08 -0.06"}}, "run_times": ["a search for a fragment's poses with the learned potential PET-MAD (88 atoms): 421 s on 16 vCPUs (AMD EPYC).", "a search for a step's saddles with the learned potential PET-MAD (88 atoms): 2,386 s on 16 vCPUs (AMD EPYC).", "rev-vdW-DF2 search for a saddle and its ends in our DFT code, with the learned potential PET-MAD choosing the steps, 2 runs (88 atoms): 1,658 to 4,841 s each on 16 vCPUs (Intel Xeon).", "rev-vdW-DF2 relaxation of a slab in our DFT code (84 atoms): 23 s on 16 vCPUs (AMD EPYC).", "rev-vdW-DF2 single point on a slab in our DFT code, with a search for lower electronic states, 3 runs (84 to 88 atoms): 23 to 313 s each on 16 vCPUs (AMD EPYC, Intel Xeon).", "r²SCAN+rVV10 single point on a slab in our DFT code, with a search for lower electronic states, 2 runs (84 to 88 atoms): 89 to 206 s each on 16 vCPUs (AMD EPYC, Intel Xeon).", "optB88-vdW single point on a slab in our DFT code, with a search for lower electronic states, 2 runs (84 to 88 atoms): 34 to 60 s each on 16 vCPUs (AMD EPYC).", "RPBE single point on a slab in our DFT code, with a search for lower electronic states, 2 runs (84 to 88 atoms): 31 to 37 s each on 16 vCPUs (AMD EPYC).", "searches for saddles and their ends with a learned potential, and not DFT (88 atoms): 16 s on one shared H100.", "rev-vdW-DF2 force constants of an adsorbate by finite differences in our DFT code (88 atoms): 453 s on 16 vCPUs (AMD EPYC)."]}